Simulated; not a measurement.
{"formula": "Na3Cd2PdO6", "space_group": "C2/m", "property": "magnetocrystalline anisotropy and orbital moments", "method": {"name": "r²SCAN with spin–orbit coupling, by second variation with a local stand-in for r²SCAN's exchange–correlation kernel in the spins' response", "program": "dft", "known_error": "On 20 ferromagnetic metals in our tests, given their measured structures and orders, it had the measured easy direction for 15 and the anisotropy constant within a factor of two for 10, but another order can reverse its sign."}, "notes": ["These values belong to the calculated collinear order, which may well not be the real one, and another order would have others.", "The finest k-mesh has 2,352 points, with 89 empty bands and a smearing of 0.1 eV.", "An element's sites are numbered as they come in the structure.", "The remaining notes are on the crystal's structure and ground state.", "Without a U, r²SCAN can turn an insulating oxide or halide with moments into a metal.", "r²SCAN can give a metal moments that are too large, or that the real one lacks, and can choose the wrong order."], "structure": {"cell": {"a": 5.652, "b": 9.75, "c": 5.649, "beta": 110.07}, "sites": [["Na", "2a", 0, 0, 0], ["Na", "4g", 0, 0.3331, 0], ["Cd", "4h", 0, 0.1677, 0.5], ["Pd", "2d", 0, 0.5, 0.5], ["O", "4i", 0.2759, 0, 0.709], ["O", "8j", 0.2202, 0.3515, 0.718]], "relaxed_in": "r²SCAN", "starting_structure": "a calculated one from the Alexandria database"}, "values": {"anisotropy_constant_MJ_per_m3": null}, "ground_state": {"method": "r²SCAN", "program": "dft", "energy_above_hull_meV_per_atom": 22, "magnetic_order": "ferromagnetic"}, "notes_on_the_results": {"notes": ["None of the figures below is given as a value, since it is an oxide or a halide that comes out as a metal, which is often false and then spoils the anisotropy.", "Spin–orbit coupling is added to the collinear state by second variation. In r²SCAN the spin moments within atomic spheres are Cd 0.03, Pd 0.15, O1 0.16, O2 0.11 μB. The net spin moment gives μ₀M = 0.08 T.", "The easiest direction comes out as b. Spins along [1 0 −0.12] cost 0.060 meV per magnetic atom more, and along [0.45 0 1], the hardest, 0.181. The barrier between the first two is K = 0.066 MJ/m³, to within about 0.092 from the k-points and their smearing.", "Orbital moments within atomic spheres, in second variation, with the spins along b and then along [1 0 −0.12], and positive where parallel to the atom's spin: Cd 0.003 and 0.004; Pd 0.022 and 0.024; O1 0.003 and 0.002 μB.", "The remaining notes are on the crystal's structure and ground state.", "The ground state's Fermi level lies about 0.4 eV below a gap of about 1.7 eV, with 1 hole between them for every 12 atoms."]}, "run_times": {"this_property": ["r²SCAN single point with force-theorem magnetic anisotropy, 2 runs (12 atoms, 294 k-points, spin-polarised): 53 s and 4.3 min (2,352-point k-mesh for the non-self-consistent bands) on 16 vCPUs (Intel Xeon).", "pymatgen, Ewald sums of magnetic dipoles: 1 s on 4 vCPUs (AMD EPYC).", "Together these used 84 vCPU-minutes."]}}